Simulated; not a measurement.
{"formula": "Co2Pt3", "space_group": "I4/mmm", "property": "phonon-limited electrical resistivity", "method": {"name": "Harmonic phonons and their coupling to each spin's electrons by linear response in PBEsol, without spin–orbit coupling, and then the Boltzmann equation with the spins held in the ground state's order, whose result our own script scales to the converged plasma energies", "program": "dft", "known_error": "It leaves out magnons and disorder of the spins, and in our tests it gave 0.24 to 0.79 times the measured resistivities of seven magnets that are ordered at 300 K, and Fe's current a polarisation of 21%, against 77% measured in a film (arXiv:2412.20531)."}, "notes": ["Its metals are perfectly ordered here, and a real alloy of them may not be. The resistivity is the ordered model's. Scattering by disorder is left out, and can far outweigh the phonons', so the disordered alloy's may be many times higher.", "The mesh of phonons stands for a supercell 13 Å wide.", "The resistivity that is given without an axis is the inverse of the conductivity's mean over directions, any mean free path is a mean too, and each plasma energy a root mean square.", "The current is shared between the spins by Ziman's formula, as if only phonons scattered, and no collision flipped a spin.", "Magnons and disorder of the spins are left out. They add to the resistivity and mix the two spins' currents, the more so the nearer the ordering temperature is, which isn't calculated here. Spin–orbit coupling, which mixes the spins, is left out too, and may matter with Pt.", "A magnet's phonons are interpolated plainly, with no correction from the mesh for the Fermi surface, which can put λ a fifth or more off.", "These numbers are for spins that are held in order, which can itself make directions differ. If the real crystal orders only below 300 K, or not at all, then at 300 K its current isn't polarised, and any disordered moments may scatter more than the phonons do.", "It's in PBEsol since we don't run r²SCAN's linear response on magnets.", "The remaining notes are on the crystal's structure and ground state.", "r²SCAN puts the magnetic metals Cr, Fe and Co too low in energy beside many of their compounds, so one that has been made can seem unstable, most of all where that element is among its competing phases.", "r²SCAN can give a metal moments that are too large, or that the real one lacks, and can choose the wrong order."], "caution": "Some of these results are doubtful; see the notes after them.", "structure": {"cell": {"a": 2.699, "c": 18.881}, "sites": [["Co", "4e", 0, 0, 0.4016], ["Pt", "2a", 0, 0, 0], ["Pt", "4e", 0, 0, 0.1936]], "relaxed_in": "r²SCAN", "starting_structure": "a calculated one from the Alexandria database"}, "values": {"resistivity_300K_microohm_cm": 4.3, "resistivity_by_axis_300K_microohm_cm": {"a": 3.9, "c": 5.3}, "current_weighted_mean_free_path_300K_nm": 32, "currents_spin_polarisation_towards_the_majority_percent": 77, "largest_size_of_that_polarisation_along_any_direction_percent": 83, "carriers_by_spin": {"majority": {"plasma_energy_eV": 5.3, "states_at_fermi_level_per_eV_per_atom": 0.19, "electron_phonon_coupling_lambda": 0.13, "transport_electron_phonon_coupling": 0.12}, "minority": {"plasma_energy_eV": 4.1, "states_at_fermi_level_per_eV_per_atom": 0.7, "electron_phonon_coupling_lambda": 0.47, "transport_electron_phonon_coupling": 0.55}}}, "ground_state": {"method": "r²SCAN", "program": "dft", "energy_above_hull_meV_per_atom": 1, "magnetic_order": "ferromagnetic"}, "notes_on_the_results": {"notes": ["The values aren't for the structure given, but for the one to which it relaxes again in PBEsol, where its volume is 2.6% smaller. The moments within its atoms' spheres are 9% below the ground state's, and its net moment is 4.93 μB per formula unit, against the ground state's 5.28.", "Any mean free path isn't scaled to the converged plasma energies, and its convergence wasn't checked. With an eighth of the points on the mesh for the Fermi surface, the resistivity differs by up to 10%. For any spin that carries much of the current, the full mesh's density of states is within 3% of the converged one. The phonons' own mesh wasn't refined. The phonons were calculated directly at none of the wavevectors that would double the primitive cell, so an instability there could be missed."]}, "run_times": {"this_property": ["PBEsol single point, 2 runs (5 atoms, spin-polarised): 6 s (144 k-points) and 17 s (1,323 k-points) on 4 vCPUs (Intel Xeon).", "PBEsol relaxation (5 atoms, 675 k-points, spin-polarised, 7 steps): 19 s on 4 vCPUs (Intel Xeon).", "PBEsol DFPT electron–phonon coupling with its ground state and Boltzmann resistivity (5 atoms, 675 k-points, 25-point q-mesh, 5,400-point fine k- and q-mesh, spin-polarised): 70 min on 60 vCPUs (Intel Xeon).", "Together these used 70 vCPU-hours."]}}